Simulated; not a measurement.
{"step": "CCC* → C2* + C*", "face": "RhAl(110)", "about": "Part of a survey of atoms and small clusters of C, B, Si and P, some with N or O, which a precursor or co-reactant might leave in the thermal atomic layer deposition of RhAl on itself. The slab was cut from the crystal at rev-vdW-DF2's lattice (a = 2.990 Å), and is 6.4 Å thick, with its lowest 50% of atoms held and Al and Rh outermost. In rev-vdW-DF2 it had the lowest surface energy of 8 endings of 5 low-index faces that aren't polar, each in its smallest cell, at chemical potentials midway between those of the film's equilibria with its two neighbouring solids. In rev-vdW-DF2's tests of this slab with Cl, CO and an adatom, a finer k-mesh than the energies' moved an energy of adsorption by up to 0.04 eV (2.3%), a wider cell (where the site was the same) by 0.009 eV (0.5%), and more held layers by 0.06 eV (3.7%), where the percentages are of those energies' mean size.", "method": "Plane-wave PAW DFT in our DFT code. rev-vdW-DF2 made the structures and vibrations, from starts that learned potentials proposed, and r²SCAN+rVV10, optB88-vdW and RPBE are single points on those structures. optB88-vdW is close kin to rev-vdW-DF2, so their agreement shows little, and RPBE has no dispersion, so it binds large fragments too weakly. A star marks what is adsorbed. Each fragment is alone in its cell on a clean face, where a film that grows is crowded and rough. Energies are electronic, with no zero-point energy unless they say so. The slab is Al32Rh32, with its lowest 32 atoms held, in a cell of 1.01 nm² by 22.5 Å, with a dipole correction. Its k-mesh is 2×2 shifted for structures and 3×3 for energies, which are extrapolated from a Gaussian smearing of 0.2 eV. Each energy had a search for lower electronic states. rev-vdW-DF2's also tested for a magnet, and the other methods have spin only where it found one. Wavenumbers are with the slab held still, so by the reduced mass the stretch of a bond to one of its atoms is too low, by up to about half where that atom is much the lighter. Reactants and products are each at their lowest found, and apart, from runs that aren't among those timed here. Atoms count as bonded within 1.22 times the sum of their covalent radii plus 0.1 Å, and hollows of different stacking aren't told apart.", "search": "The learned potential PET-MAD began 18 scans and 40 guesses with the bonds half made, and refined the lowest, which it also tried at 24 other places. Another learned potential climbed from 32 copies of the lowest tops. DFT tried 2 of the lowest paths, and a lower one may exist. Moves between sites and conformers are taken to be faster than the step. One calculator jumped between all these structures, which is the likely cause of any warning on its trajectory's energy.", "known_errors": ["Against 15 barriers of small molecules on Ru, Rh, Ir and NiAl, derived from measurements (three are those of functionals that match molecular beams, one of them RPBE), the mean absolute error was 0.41 eV (46% of the mean size) in rev-vdW-DF2, 0.50 (55%) in r²SCAN+rVV10, 0.35 (39%) in optB88-vdW and 0.16 (18%) in RPBE. On average rev-vdW-DF2 put the 7 from the gas 0.56 eV (77%) too low, the 5 splittings on the surface 0.29 eV (31%) too low and the 3 recombinations 0.28 eV (22%) too high. In rev-vdW-DF2, 29 differences between them of over 0.2 eV (0.87 on average) were 58% off, and 86% had the right sign. So rev-vdW-DF2 missed our pass mark (0.2 eV and 25%, with differences under 50% off and 85% right in sign). RPBE met it. Trends between faces are barely tested. No measured case had a halogen, a precursor or a large ligand, or was on Mo or a silicide.", "No measured case had B, Si, P, a bare cluster or a C–C scission, and the error in an energy of formation grows with each atom.", "A random 162 steps were searched again on PET-MAD alone, about three times as hard and from another seed. In rev-vdW-DF2 its top was over 0.1 eV lower (about 14% of a typical barrier) in 24, and that much higher in 11. Only 10 of the lower ones were converged saddles that lead to the products, and those were at most 0.5 eV lower.", "As a test of the program alone, VASP made r²SCAN+rVV10 single points on the same structures for 1099 steps of smaller fragments without spin. Its barriers differed from our DFT code's by a mean 0.004 eV (0.6% of their mean size), and by at most 0.03."], "outcome": "The top is a saddle that was converged on DFT's forces, with a negative curvature along its mode. DFT relaxations from its two sides gave the structures before and after it. Those could stop at 0.05 eV/Å, so either may be a shelf and no true minimum.", "top_above_the_reactants_eV": {"rev-vdW-DF2": 1.44, "r²SCAN+rVV10": 1.38, "optB88-vdW": 1.53, "RPBE": 1.36, "range": "0.17 eV, 12% of their mean size (0.15 eV without RPBE)"}, "reaction_energy_eV": {"rev-vdW-DF2": 0.08, "r²SCAN+rVV10": -0.09, "optB88-vdW": 0.06, "RPBE": 0.18, "range": "0.27 eV, 263% of their mean size (0.17 eV without RPBE)", "signs": "differ"}, "rates": {"about": "By transition-state theory, at kT/h over the highest in free energy of the top and the two sides, with no tunnelling, diffusion or count of equivalent paths. Where two fragments meet, a constant is per site, and is to be multiplied by both coverages. The adsorbate's atoms vibrate harmonically on a rigid slab, with imaginary modes and those under 50 cm⁻¹ raised to that, which understates the entropy of what is loosely bound.", "°C": [200, 300, 400], "forward": {"rev-vdW-DF2_zero_point_change_to_the_top_eV": -0.07, "rev-vdW-DF2_prefactor_over_the_top_at_300_°C_per_s": "1.1e+13", "log10_rate_constant_per_s": {"rev-vdW-DF2": [-1.7, 1.0, 2.8], "r²SCAN+rVV10": [-1.0, 1.5, 3.2], "optB88-vdW": [-2.6, 0.2, 2.1], "RPBE": [-0.8, 1.7, 3.4], "range": [1.8, 1.5, 1.3], "range_without_RPBE": [1.6, 1.3, 1.1]}}, "backward": {"rev-vdW-DF2_zero_point_change_to_the_top_eV": -0.05, "rev-vdW-DF2_prefactor_over_the_top_at_300_°C_per_s": "1.1e+13", "log10_rate_constant_per_s": {"rev-vdW-DF2": [-1.0, 1.5, 3.3], "r²SCAN+rVV10": [-2.2, 0.5, 2.4], "optB88-vdW": [-2.2, 0.5, 2.4], "RPBE": [0.9, 3.1, 4.6], "range": [3.1, 2.6, 2.2], "range_without_RPBE": [1.2, 1.0, 0.9]}}}, "in_rev-vdW-DF2": {"apart": {"CCC*": "C to 1 Al and 2 Rh (×2); C to 1 Rh", "C*": "C to 2 Al and 2 Rh", "C2*": "C to 2 Al and 1 Rh (×2)"}, "along_the_path": {"before": {"eV_against_the_top_on_the_structures_mesh": -1.38, "parting_C2–C3_Å": 1.33, "bonded": "C to 2 Al and 1 Rh; C to 1 Al and 1 Rh; C to 1 Al and 2 Rh"}, "top": {"eV_against_the_top_on_the_structures_mesh": 0.0, "parting_C2–C3_Å": 2.01, "bonded": "C to 2 Al and 1 Rh (×2); C to 1 Al and 2 Rh"}, "after": {"eV_against_the_top_on_the_structures_mesh": -0.56, "parting_C2–C3_Å": 2.9, "bonded": "C to 2 Al and 1 Rh (×2); C to 1 Al and 2 Rh"}}, "at_the_top": {"bonds_to_the_slab_Å": {"C1–Rh(s)": [2.03], "C1–Al(s)": [2.11, 2.19], "C2–Rh(s)": [2.08], "C2–Al(s)": [2.25, 2.27], "C3–Rh(s)": [1.87, 1.96], "C3–Al(s)": [2.52]}, "own_bonds_Å": {"C1–C2": 1.3}, "bader_charge_e": -1.81, "bader_charges_e": {"C1": -0.75, "C2": -0.56, "C3": -0.51}, "work_function_eV": {"clean": 5.05, "with_it": 5.16}, "d_band_centre_of_the_bonded_atoms_when_clean_eV": -1.61, "largest_move_of_a_slab_atom_Å": 0.22, "wavenumbers_cm-1": "420i 221 331 366 427 441 481 520 1554", "structure_Å": "C1 0.00 0.00 1.22; C2 1.06 -0.74 1.32; C3 3.04 -0.36 1.15; Al(s) 1.32 0.99 -0.10; Al(s) -0.45 -1.73 -0.05; Rh(s) -1.30 0.84 -0.09; Rh(s) 2.29 -1.72 -0.05; Rh(s) 3.89 0.76 -0.08"}}, "run_times": ["a search for a fragment's poses with the learned potential PET-MAD (67 atoms): 175 s on 16 vCPUs (AMD EPYC).", "a search for a step's saddles with the learned potential PET-MAD (67 atoms): 558 s on 16 vCPUs (AMD EPYC).", "rev-vdW-DF2 search for a saddle and its ends in our DFT code, with the learned potential PET-MAD choosing the steps (67 atoms): 679 s on 16 vCPUs (Intel Xeon).", "rev-vdW-DF2 relaxation of a slab in our DFT code (64 atoms): 21 s on 16 vCPUs (AMD EPYC).", "rev-vdW-DF2 single point on a slab in our DFT code, with a search for lower electronic states, 3 runs (64 to 67 atoms): 12 to 148 s each on 16 vCPUs (AMD EPYC).", "r²SCAN+rVV10 single point on a slab in our DFT code, with a search for lower electronic states, 2 runs (64 to 67 atoms): 55 to 79 s each on 16 vCPUs (AMD EPYC).", "optB88-vdW single point on a slab in our DFT code, with a search for lower electronic states, 2 runs (64 to 67 atoms): 19 to 32 s each on 16 vCPUs (AMD EPYC).", "RPBE single point on a slab in our DFT code, with a search for lower electronic states, 2 runs (64 to 67 atoms): 16 to 29 s each on 16 vCPUs (AMD EPYC).", "searches for saddles and their ends with a learned potential, and not DFT (67 atoms): 27 s on one shared H100.", "rev-vdW-DF2 force constants of an adsorbate by finite differences in our DFT code (67 atoms): 458 s on 16 vCPUs (Intel Xeon)."]}